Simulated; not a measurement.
{"formula": "Sc3Au2Zn9", "space_group": "Immm", "property": "orbital make-up of the electronic states", "method": {"name": "r²SCAN, with Löwdin's projections of the states", "program": "our DFT code", "known_error": "In our tests on 61 crystals, our DFT code and VASP agreed within 0.05 eV on a centre and 1 point on a share nine times in ten, but another choice of orbitals often changes a share by 10 to 60% of itself, and typically moves a centre by 0.1 eV, or by 0.3 for an early metal's d and 0.7 for a metal's p."}, "notes": ["Our DFT code projects the states on free atoms' orbitals, made orthogonal by Löwdin's method, and our own script averages over energy, so counts and shares are approximate.", "A shell's centre is the mean energy of the middle 80% of its filled states, over all its element's atoms, and its marks are the means around their 10% and 90% points. Its count includes its share of the bonds, so a formally empty shell has one too.", "In our tests against measurement (in arXiv:1505.05245 and arXiv:2007.11150), r²SCAN put the d states of Zn and Cd 1.6 to 3.2 eV too high.", "Energies are from the Fermi level, and states are counted down to −12 eV, or −17 for Sc 3d and Zn 3d. A shell may have gaps between its marks, so its centre is a mean and needn't be a level. Weight in a distant band can pull a mark far out, and the centre too.", "Densities of states are of both spins, and are converged to about 5%, except beside narrow peaks and in dips. Those at the Fermi level are averaged over about 0.1 eV, so beside a steep edge they take in its tail.", "The d shell of Sc is wide enough to take in part of the neighbours' states, so its weight in the filled states and at the Fermi level can be too high.", "These states are calculated without spin–orbit coupling, which would split Au 5d."], "caution": "Some of these results are doubtful; see the notes after them.", "values": {"filled_shells": {"Sc 3d": {"electrons_per_atom": 2.2, "centre_eV": -1.66, "lower_mark_eV": -5.9, "upper_mark_eV": -0.2}, "Au 5d": {"electrons_per_atom": 9.7, "centre_eV": -5.26, "lower_mark_eV": -7.1, "upper_mark_eV": -3.9}, "Zn 3d": {"electrons_per_atom": 10.0, "centre_eV": -7.47, "lower_mark_eV": -8.0, "upper_mark_eV": -6.8}}, "states_at_the_fermi_level_per_eV_per_atom": 0.49, "mean_states_per_eV_per_atom_in_ranges_from_the_fermi_level": {"−1.5 to 0 eV": 0.47, "−0.3 to 0 eV": 0.52, "0 to 0.3 eV": 0.48, "0 to 1.5 eV": 0.46}, "shares_at_the_fermi_level_percent": {"Sc 3d": 50, "Au 5d": 2, "Zn 3d": 1, "the rest": 46}, "states_at_the_fermi_level_per_eV_per_atom_of_its_element": {"Sc 3d": 1.15, "Au 5d": 0.077, "Zn 3d": 0.01}}, "structure": {"cell": {"a": 4.22, "b": 9.506, "c": 11.583}, "sites": [["Sc", "2a", 0, 0, 0], ["Sc", "4i", 0, 0, 0.2876], ["Au", "4h", 0, 0.165, 0.5], ["Zn", "2d", 0.5, 0, 0.5], ["Zn", "8l", 0, 0.2723, 0.1461], ["Zn", "8l", 0, 0.373, 0.3528]], "relaxed_in": "r²SCAN", "starting_structure": "a calculated one from the Alexandria database"}, "ground_state": {"method": "r²SCAN", "program": "our DFT code", "energy_above_hull_meV_per_atom": 50, "magnetic_order": "none"}, "notes_on_the_results": {"notes": ["Within 1.5 eV of the Fermi level the density of states, per eV and atom and averaged over about 0.1 eV, is highest (0.58) at +1.00 eV. Within 1.5 eV of the Fermi level it is lowest (0.35) at the lower end of that range.", "The rest of the states lies in shells that aren't named, such as most elements' outer s, or in no orbital, as between the atoms. At the Fermi level it is so large that the named shells are a poor description. Most metals' empty p shells aren't projected on, so their neighbours' counts and shares take in part of that weight.", "The remaining notes are on the crystal's structure and ground state.", "Started from a learned potential's guess instead, DFT relaxes the crystal into another form, with space group Immm and 16.45 Å³ per atom, which is 10 meV per atom lower, and which the energy above the hull doesn't count."]}, "run_times": {"this_property": ["Our DFT code, r²SCAN single point with density of states (14 atoms, 9×9×9 k-mesh, 17×17×17 k-mesh for the density of states): 4.8 min on 16 vCPUs (Intel Xeon)."]}}